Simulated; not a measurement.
{"formula": "VO(S2O7)(SO4)", "space_group": "P-1", "property": "electronic permittivity and Born charges", "method": {"name": "HSE06 perturbation theory, with the ions held, on the structure from r²SCAN+rVV10, in its magnetic order", "program": "dft", "known_error": "In our tests of HSE06 on 15 magnetic insulators, beside four in which it gave no value or didn't finish, the electronic permittivity was typically 6% from the measured one, and no crystal's mean error was much over 10%, except in two compounds of Eu, whose values were 20 and 51% too high, but no tested crystal was made of layers or chains."}, "notes": ["The indices and the reflectance, at normal incidence, hold well below the gap and above the vibrations, and the polarisability is by Clausius and Mossotti's relation. A single permittivity is a mean over directions, and the single index and the reflectance follow from the mean electronic permittivity. The principal indices are listed lowest first, and the birefringence is their spread.", "Tensors have x along a and y in the plane of a and b, and a Born tensor is that of the atom at its site's listed position, with a row for each direction of the field. An element's sites are numbered in the structure's order.", "The structure's stability wasn't tested in HSE06.", "The remaining notes are on the crystal's structure and ground state.", "By the formula's charges, its anions' p bands have holes, which r²SCAN+rVV10 tends to spread too far. A real crystal would probably trap those, on single anions or between two, and so have a wider gap.", "r²SCAN+rVV10 can choose the wrong magnetic order, or give one to a crystal that really has none."], "caution": "Some of these results are doubtful; see the notes after them.", "values": {"electronic_permittivity": 3.89, "refractive_index": 1.97, "principal_refractive_indices": [1.71, 1.876, 2.287], "birefringence": 0.577, "reflectance_below_the_gap": 0.107, "electronic_polarisability_Å3_per_formula_unit": 23.6, "electronic_permittivity_tensor": [[3.53, -0.29, 0.04], [-0.29, 4.95, 0.7], [0.04, 0.7, 3.2]], "born_charges_e": [{"site": "V", "mean": 4.52, "tensor": [[6.53, -0.07, -0.16], [-0.26, 3.02, -0.58], [0.17, 0.65, 4.01]]}, {"site": "S1", "mean": 0.74, "tensor": [[2.58, -0.43, -1.66], [-2.53, -1.47, 1.82], [-3.06, 0.36, 1.12]]}, {"site": "S2", "mean": 4.82, "tensor": [[4.76, -0.66, -0.35], [-0.04, 4.98, 1.41], [-0.15, -0.26, 4.73]]}, {"site": "S3", "mean": 5.08, "tensor": [[6.18, -0.27, 0.67], [0.24, 5.7, -2.74], [-0.06, 0.45, 3.36]]}, {"site": "O1", "mean": -0.19, "tensor": [[-0.41, 0.18, 0.59], [0.29, 0.09, -0.36], [0.37, 0.05, -0.24]]}, {"site": "O2", "mean": -1.91, "tensor": [[-2.66, 0.36, -1.31], [0.04, -0.96, -0.24], [-1.32, 0.2, -2.11]]}, {"site": "O3", "mean": -2.19, "tensor": [[-3.78, 0.33, 1.95], [-0.61, -1.36, 0.64], [0.85, -0.29, -1.43]]}, {"site": "O4", "mean": -1.79, "tensor": [[-1.66, 0.52, 0.95], [1.13, -1.36, -1.71], [1.24, -0.88, -2.35]]}, {"site": "O5", "mean": -1.73, "tensor": [[-0.97, 0.34, -0.04], [0.1, -3.13, 0.45], [0.02, 0.45, -1.08]]}, {"site": "O6", "mean": -0.53, "tensor": [[-0.26, -0.07, 0.05], [-0.02, -0.9, 0.22], [-0.01, 0.25, -0.44]]}, {"site": "O7", "mean": -0.06, "tensor": [[-0.54, -0.13, 0.21], [1.2, 0.55, -0.13], [0.82, 0.01, -0.17]]}, {"site": "O8", "mean": -1.71, "tensor": [[-1.12, 0.29, -0.06], [-0.09, -3.22, 0.37], [-0.03, -0.25, -0.77]]}, {"site": "O9", "mean": 0.53, "tensor": [[-0.37, 0.11, 0.18], [-0.05, 1.81, -0.1], [0.75, -0.08, 0.16]]}, {"site": "O10", "mean": -1.43, "tensor": [[-1.3, 0.07, -0.12], [0, -1.61, 0.43], [0.03, -0.55, -1.38]]}, {"site": "O11", "mean": -1.92, "tensor": [[-2.8, -0.24, 1.23], [-0.11, -0.97, -0.31], [1.22, 0.15, -1.99]]}, {"site": "O12", "mean": -2.25, "tensor": [[-4.19, -0.33, -2.13], [0.7, -1.14, 0.83], [-0.84, -0.26, -1.4]]}]}, "structure": {"cell": {"a": 5.075, "b": 8.559, "c": 9.418, "alpha": 83.07, "beta": 82.68, "gamma": 87.74}, "sites": [["V", "2i", 0.2384, 0.2739, 0.194], ["S", "2i", 0.1492, 0.2106, 0.7387], ["S", "2i", 0.2258, 0.6936, 0.0361], ["S", "2i", 0.305, 0.7132, 0.6111], ["O", "2i", 0.1091, 0.2058, 0.5924], ["O", "2i", -0.017, 0.244, 0.051], ["O", "2i", 0.0465, 0.6439, 0.6956], ["O", "2i", 0.1687, 0.7737, 0.1797], ["O", "2i", 0.2308, 0.5258, 0.0691], ["O", "2i", 0.2345, 0.1002, 0.2612], ["O", "2i", 0.2779, 0.3447, 0.7747], ["O", "2i", 0.2962, 0.8817, 0.5995], ["O", "2i", 0.2525, 0.0645, 0.8092], ["O", "2i", 0.362, 0.6386, 0.483], ["O", "2i", 0.4839, 0.7595, 0.9755], ["O", "2i", 0.4948, 0.3526, 0.2824]], "relaxed_in": "r²SCAN+rVV10", "starting_structure": "a calculated one from the Alexandria database"}, "ground_state": {"method": "r²SCAN+rVV10", "program": "dft", "energy_above_hull_meV_per_atom": 50, "magnetic_order": "ferromagnetic", "kind_of_order_is_decided_in_this_method": false}, "notes_on_the_results": {"notes": ["Where the gap without exact exchange is narrow or closed, as it is here, HSE06's electronic permittivity can be far off.", "The remaining notes are on the crystal's structure and ground state.", "The crystal's relaxation moved far from the starting structure.", "The magnetic order is undecided, since the lowest states are too close to rank with confidence.", "The gap depends on the order: in r²SCAN+rVV10 and on the same k-points, another state, with opposed spins and no net moment, has a gap that is 0.06 eV wider."]}, "run_times": {"this_property": ["HSE06 single point (32 atoms, 24 k-points, spin-polarised): 1.9 min on 16 vCPUs (Intel Xeon).", "HSE06 DFPT permittivity and Born charges with their ground state (32 atoms, 24 k-points, further k-points of its own for the field's response, spin-polarised): 24 min on 32 vCPUs (Intel Xeon).", "Together these used 13 vCPU-hours."]}}